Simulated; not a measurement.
{"formula": "Sr2PdAu3As4", "space_group": "P-4m2", "property": "Mössbauer parameters", "of": {"nucleus": "197Au"}, "method": {"name": "r²SCAN", "program": "dft", "known_error": "Those of linear gold(I) were 11 to 38% too small, and those of square-planar gold(III) up to 1.9 mm/s off, most of all where the measured one is near zero."}, "notes": ["Spin–orbit coupling is left out, which can move the gradients at and beside Au. In our tests it moved some heavy elements' by next to nothing, and Bi's in Bi₂Se₃ by over half.", "The line was fitted to shifts from −1.47 to +2.45 mm/s, so one outside that range may be further off."], "structure": {"cell": {"a": 4.543, "c": 10.491}, "sites": [["Sr", "2g", 0, 0.5, 0.2458], ["Pd", "1a", 0, 0, 0], ["Au", "1b", 0.5, 0.5, 0], ["Au", "2g", 0, 0.5, 0.6321], ["As", "1c", 0.5, 0.5, 0.5], ["As", "1d", 0, 0, 0.5], ["As", "2g", 0, 0.5, 0.873]], "relaxed_in": "r²SCAN", "starting_structure": "a calculated one from the Alexandria database"}, "values": {"sites": {"Au1": {"isomer_shift_mm_per_s": null, "quadrupole_splitting_mm_per_s": 0.22, "Vzz_1e21_V_per_m2": 2.04, "asymmetry": 0, "Vzz_axis": "along c"}, "Au2": {"isomer_shift_mm_per_s": null, "quadrupole_splitting_mm_per_s": -1.05, "Vzz_1e21_V_per_m2": -9.9, "asymmetry": 0.06, "Vzz_axis": "along c (towards a neighbouring As)"}}}, "ground_state": {"method": "r²SCAN", "program": "dft", "energy_above_hull_meV_per_atom": 127, "magnetic_order": "none"}, "notes_on_the_results": {"notes": ["The parameters are for atoms at rest. Velocities are for the γ ray of 77.3 keV. The splitting has the sign of eQVzz, for the ground level's tabulated quadrupole moment Q of +547 mb (Stone, IAEA, INDC(NDS)-0833, 2021). A site's number counts its element's sites in the structure's order.", "At Au1 the isomer shift comes out as +1.18 mm/s.", "At Au2 the isomer shift comes out as +2.46 mm/s.", "By Löwdin's projections in the DFT code, Au1's d orbitals hold 9.64 electrons, and dxy + dx²−y² − (dxz + dyz)/2 − dz² is +0.02, with z along the axis of Vzz; Au2's d orbitals hold 9.56 electrons, and dxy + dx²−y² − (dxz + dyz)/2 − dz² is +0.01, with z along the axis of Vzz. These counts move charge from anions to cations, so they compare only between sites with like neighbours, and to about 0.03 electron. A positive imbalance makes Vzz more positive, but uneven p orbitals, which aren't counted, often outweigh it.", "The isomer shift is against a source in Pt, from the density at the nucleus by a straight line that is fitted to the measured shifts of 12 sites. It misses those by nearly a fifth of their range, so the shift isn't given as a value."]}, "run_times": {"this_property": ["r²SCAN single point with electric field gradients (10 atoms, 1,800 k-points): 4.2 min on 4 vCPUs (Intel Xeon).", "r²SCAN single point with electric field gradients on a coarser k-mesh as a check (10 atoms, 864 k-points): 50 s on 4 vCPUs (Intel Xeon).", "r²SCAN single point (10 atoms, 384 k-points): 90 s on 4 vCPUs (Intel Xeon).", "Together these used 26 vCPU-minutes."]}}